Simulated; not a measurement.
{"formula": "La6AuZn5", "space_group": "Immm", "property": "optical response and colour of a metal", "method": {"name": "r²SCAN", "program": "dft", "known_error": "In our tests on 21 metals, its reflectance near 633 nm missed the measured one by 4 percentage points in the median, but by 19 to 28 in copper, TiN and AuAl₂, and in an earlier test by 38 in VN."}, "notes": ["The spectrum is that of independent particles, without local fields or spin–orbit coupling. The free electrons' damping isn't calculated, but taken as 0.1 eV. The transitions between bands are smeared by 0.1 eV, and their lifetimes, which would smooth peaks and dips, are left out.", "A reflectance is a flat surface's at normal incidence, and the colour is that of its mirror reflection in daylight. They and ε are means over polarisations. The film is free-standing and has that mean ε, and the sunlight is AM1.5G. The sphere is far smaller than the wavelength, and a value for a range is a mean over photon energy. The dip is the lowest clear local minimum from 390 to 750 nm, and its place is only rough.", "r²SCAN misplaces the f levels of La, so the transitions from or to them are unreliable.", "The lowest plasmon is taken as the first energy at which ε₁ rises through zero with an ε₂ under 2, or under 5 if that zero is sharp. The strongest peak of energy loss can lie far higher. Over 8 eV ε₁ often grazes zero, so the plasmon can be many eV wide, and another zero could have counted. Its energy hasn't been tested against measurement."], "structure": {"cell": {"a": 5.312, "b": 7.518, "c": 15.964}, "sites": [["La", "4g", 0, 0.2492, 0], ["La", "8l", 0, 0.2516, 0.3344], ["Au", "2b", 0, 0.5, 0.5], ["Zn", "2c", 0.5, 0.5, 0], ["Zn", "4i", 0, 0, 0.1759], ["Zn", "4j", 0.5, 0, 0.3312]], "relaxed_in": "r²SCAN", "starting_structure": "a calculated one from the Alexandria database"}, "values": {"unscreened_plasma_energy_of_free_electrons_eV": 3.34, "least_unscreened_plasma_energy_over_polarisations_eV": 2.99, "polarisation_of_plasmon_and_onset": "along a", "lowest_plasmon_eV": 11.79, "interband_onset_eV": null, "reflectance_percent": {"450 nm": 62, "550 nm": 64, "633 nm": 58, "650 nm": 58}, "permittivity_at_633_nm": {"ε1": -3.8, "ε2": 21}, "dip_in_reflectance": {"wavelength_nm": 650, "reflectance_percent": 58}, "interband_ε2": {"0.5 eV": 63, "0.75 eV": 30, "1 eV": 28, "1.25 eV": 33, "1.5 eV": 27, "2 eV": 21, "3 eV": 7.7, "5 eV": 7.3}, "plasmonic_quality_−ε1/ε2_at_633_nm": 0.19, "colour_CIELAB": {"L*": 83, "a*": -5, "b*": 1, "C*": 5}, "sunlight_absorbed_by_an_opaque_piece_percent": 37, "daylight_through_a_10_nm_film_percent": 22, "width_of_hyperbolic_range_eV": 0.0, "absorption_of_a_small_sphere_in_water_um2_per_um3": {"400 to 700 nm": 21, "700 to 1350 nm": 5.3}, "mean_interband_ε2_from_800_to_2500_nm": 33}, "ground_state": {"method": "r²SCAN", "program": "dft", "energy_above_hull_meV_per_atom": 12, "magnetic_order": "none"}, "notes_on_the_results": {"notes": ["The free electrons' plasma energy is 3.34 eV (3.6 along a, 3.0 along b and 3.4 along c). The plasmon is given for light polarised along a, where the crystal conducts best. That polarisation's ε₁ first rises through zero at 4.11 eV, but with an ε₂ of 5.8 that is too damped to count as a plasmon. The lowest zero that is sharp, or has little loss, is the plasmon at 11.79 eV.", "Up to 8 eV, the mean ε₂ of the transitions between bands has a local peak of 7.6 at 4.9 eV. For light polarised along a, the ε₂ of the transitions between bands is already over 1 at 0.3 eV, the lowest energy that is looked at, so no onset is given. A clear window, in which it stays under 1 just above the plasmon, is looked for only where the plasmon lies under 5 eV.", "Between 0.5 and 5 eV, a small sphere of it in water absorbs with its most prominent peak at 3.90 eV, where its cross-section for each volume is 62 μm² per μm³ and ε is −1.2 + 5.6i. The sphere's plasmon needs ε₁ near −3.5 and a small ε₂.", "From 4.11 eV to 4.23 eV, ε₁ is negative for one polarisation and positive for another. But to count as hyperbolic it has to be larger in size than ε₂ in both, and no such range is 0.05 eV wide. Within that stretch it comes nearest at 4.18 eV, where ε is 0.22 + 6.1i along a, 0.13 + 5.8i along b and −0.21 + 6.1i along c."]}, "run_times": {"this_property": ["r²SCAN single point with independent-particle optics (12 atoms, 192 k-points, 96-point k-mesh for the optics, 234 bands, k·p interpolation between the k-points): 4.6 min on 4 vCPUs (AMD EPYC)."]}}